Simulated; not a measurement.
{"formula": "MgZr3As4", "space_group": "Cmmm", "property": "orbital make-up of the electronic states", "method": {"name": "r²SCAN, with Löwdin's projections of the states", "program": "our DFT code", "known_error": "In our tests on 61 crystals, our DFT code and VASP agreed within 0.05 eV on a centre and 1 point on a share nine times in ten, but another choice of orbitals often changes a share by 10 to 60% of itself, and typically moves a centre by 0.1 eV, or by 0.3 for an early metal's d and 0.7 for a metal's p."}, "notes": ["Our DFT code projects the states on free atoms' orbitals, made orthogonal by Löwdin's method, and our own script averages over energy, so counts and shares are approximate.", "A shell's centre is the mean energy of the middle 80% of its filled states, over all its element's atoms, and its marks are the means around their 10% and 90% points. Its count includes its share of the bonds, so a formally empty shell has one too.", "Energies are from the Fermi level, and states are counted down to −17 eV. A shell may have gaps between its marks, so its centre is a mean and needn't be a level. Weight in a distant band can pull a mark far out, and the centre too.", "Densities of states are of both spins, and are converged to about 5%, except beside narrow peaks and in dips. Those at the Fermi level are averaged over about 0.1 eV, so beside a steep edge they take in its tail.", "The rest of the states lies in shells that aren't named, such as most elements' outer s, or in no orbital, as between the atoms. Most metals' empty p shells aren't projected on, so their neighbours' counts and shares take in part of that weight."], "values": {"filled_shells": {"Zr 4d": {"electrons_per_atom": 3.0, "centre_eV": -3.3, "lower_mark_eV": null, "upper_mark_eV": -0.6}, "As 4s": {"electrons_per_atom": 1.6, "centre_eV": -11.61, "lower_mark_eV": -12.3, "upper_mark_eV": -9.8}, "As 4p": {"electrons_per_atom": 4.1, "centre_eV": -3.6, "lower_mark_eV": -5.3, "upper_mark_eV": -1.8}}, "states_at_the_fermi_level_per_eV_per_atom": 0.4, "mean_states_per_eV_per_atom_in_ranges_from_the_fermi_level": {"−1.5 to 0 eV": 0.21, "−0.3 to 0 eV": 0.34, "0 to 0.3 eV": 0.46, "0 to 1.5 eV": 0.64}, "shares_at_the_fermi_level_percent": {"Zr 4d": 79, "As 4p": 14, "As 4s": 1, "the rest": 6}, "states_at_the_fermi_level_per_eV_per_atom_of_its_element": {"Zr 4d": 0.85, "As 4s": 0.007, "As 4p": 0.12}}, "structure": {"cell": {"a": 7.749, "b": 10.96, "c": 3.853}, "sites": [["Mg", "2a", 0, 0, 0], ["Zr", "2b", 0.5, 0, 0], ["Zr", "4f", 0.25, 0.25, 0.5], ["As", "4h", 0.2478, 0, 0.5], ["As", "4i", 0, 0.2491, 0]], "relaxed_in": "r²SCAN", "starting_structure": "a calculated one from the Alexandria database"}, "ground_state": {"method": "r²SCAN", "program": "our DFT code", "energy_above_hull_meV_per_atom": 33, "magnetic_order": "none"}, "notes_on_the_results": {"notes": ["Part of Zr 4d lies far down, among the s bands, which pull its lower mark down to −8.3 eV, so that isn't given as a value.", "Within 1.5 eV of the Fermi level the density of states, per eV and atom and averaged over about 0.1 eV, is highest (1.07) at +1.45 eV. Within 1.5 eV of the Fermi level it is lowest (0.13) at −1.05 eV."]}, "run_times": {"this_property": ["Our DFT code, r²SCAN single point with density of states (8 atoms, 324 k-points, 2,057-point k-mesh for the density of states): 22 s on 16 vCPUs (AMD EPYC)."]}}